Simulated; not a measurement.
{"formula": "Nb3O7F", "space_group": "Cm", "property": "large polarons", "method": {"name": "r²SCAN, by Fröhlich's model and Feynman's solution of it, from the band masses, the Born charges and the vibrations at Γ", "program": "dft", "known_error": "In our tests on six simple semiconductors and halides, the electrons' coupling lay within 20% of the value that follows from measurements in five (listed by Devreese, arXiv:cond-mat/0004497) and was half of it in CuCl (whose measured phonon we took from memory), and holes, edges of d or f bands and compounds of Pb, Bi or Po weren't tested."}, "notes": ["Masses are in electron masses, at the polar phonons' energy from each band edge, and α is the Fröhlich coupling. The model leaves out short-range forces, which can trap a carrier whatever its α.", "Here k is in the reciprocal vectors of the cell that is given.", "The remaining notes are on the crystal's structure and ground state.", "The gap in r²SCAN is typically 20 to 30% too narrow, by our tests."], "values": {"electron_frohlich_coupling": 2.29, "electron_polaron_binding_meV": 195, "electron_polaron_mass_m_e": 1.9, "hole_frohlich_coupling": null, "hole_polaron_binding_meV": null, "hole_polaron_mass_m_e": null, "mean_longitudinal_polar_phonon_meV": 83}, "structure": {"cell": {"a": 10.667, "b": 6.418, "c": 3.943, "beta": 90.16}, "sites": [["Nb", "2a", 0, 0, 0], ["Nb", "2a", 0.3019, 0, 0.1137], ["Nb", "2a", 0.6045, 0, 0.0911], ["O", "2a", 0.302, 0, 0.5639], ["O", "2a", 0.6134, 0, 0.5434], ["O", "2a", 0.9913, 0, 0.5493], ["O", "4b", 0.1569, 0.192, 0.0439], ["O", "4b", 0.4475, 0.1922, 0.0556], ["F", "2a", 0.8024, 0, 0.0476]], "relaxed_in": "r²SCAN", "starting_structure": "a guess, made by putting other elements into another crystal's structure, and relaxing or resizing it with learned potentials"}, "ground_state": {"method": "r²SCAN", "program": "dft", "energy_above_hull_meV_per_atom": 1, "magnetic_order": "none"}, "notes_on_the_results": {"notes": ["ε∞ is 5.02 and ε₀ is 23.8, and 1/ε∞ − 1/ε₀, as a mean over directions, is 0.156. The longitudinal polar modes that screen most lie between 41 and 118 meV.", "Electrons, at the zone-boundary point k = (1, 0, 0): the conductivity mass is 1.1, and α uses ⟨√m⟩² = 1.2. Summed over the polar modes, α is 2.29, and with a mean phonon of 82 meV the length √(ħ/2mω) is 6.2 Å. The polaron is bound by 195 meV, and its mass is 1.9. With the band's anisotropy, the coupling adds to the polaron's mass, to first order, as α = 2.67 would in a round band. By direction and band, the masses run from about 0.55 to 4.1 or more, so one mass stands for them only roughly. Another valley at the zone-boundary point k = (0.5, 0.5, 0), 0.06 eV further from the gap, is left out.", "Holes, at the zone-boundary point k = (1, 0, −0.5): the conductivity mass is 2.1, and α uses ⟨√m⟩² = 2.1. Summed over the polar modes, α is 3.05, and with a mean phonon of 82 meV the length √(ħ/2mω) is 4.7 Å. The polaron is bound by 262 meV, and its mass is 4.3. With the band's anisotropy, the coupling adds to the polaron's mass, to first order, as α = 3.41 would in a round band. By direction and band, the masses run from about 1.1 to 5.9 or more, so one mass stands for them only roughly. So heavy a carrier, with so short a length, may really be a small polaron, which this model doesn't describe. None of these numbers for the holes counts as a value, since in r²SCAN another valley at a point near k = (0, 0.31, 0.5), or a flat stretch of the band, lies within 0.05 eV of their edge, and the model leaves that out.", "Each band within 0.12 eV of an edge is calculated out to 0.4 Å⁻¹ from it, and interpolated smoothly between the calculated directions. The conductivity mass is from the carriers' mean squared speed in those bands, by Boltzmann's weights. Their kT is set to two fifths of the phonons' energy, so that a parabolic band's current would be carried at that energy.", "For the coupling and the range of masses, a band is taken as a parabola in each direction, which understates α and the polaron's mass where it flattens further out. Where it doesn't reach the phonons' energy, the parabola is fitted where it comes nearest to that, and is rough. In the coupling, a split-off band counts by its Boltzmann factor at 300 K, or is left out if it's over 0.04 eV away and flat in some direction. A polaron's mass is the conductivity mass times the factor that Feynman's whole solution gives for the ellipsoid that best fits its band."]}, "run_times": {"this_property": ["r²SCAN DFPT Γ-point phonons, permittivity and Born charges with their ground state (11 atoms, 72 k-points, further k-points of its own for the field's response): 27 s on 16 vCPUs (AMD EPYC).", "r²SCAN single point with band energies, 8 runs (11 atoms, 72 k-points): from 7 s (bands at 7 k-points) to 20 s (bands at 105 k-points) on 4 vCPUs (AMD EPYC), summing to 86 s.", "r²SCAN single point with band energies (11 atoms, 72 k-points, bands at 169 k-points): 21 s on 4 vCPUs (Intel Xeon).", "Together these used 14 vCPU-minutes."]}}